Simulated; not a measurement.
{"property": "how strain changes a point defect's energies", "host": "WC-type TaN", "formula": "TaN", "defect": "Zn on a site of Ta", "symbol": "Zn_Ta", "method": "Plane-wave PAW DFT, in a supercell of 96 sites with 5×5×4 k-points, Methfessel–Paxton smearing of 0.2 eV and the defect's own symmetry, at 0 K and without vibrations, dispersion or spin–orbit coupling. It started on that site and was rattled and relaxed, and no other site was searched. PBEsol relaxed the atoms to 0.005 eV/Å without strain, and to 0.01 at each strain of the series. r²SCAN and RPBE each moved the atoms again, without strain. Each method has its own lattice and elastic constants, and its cutoff's middle is 510 eV in PBEsol, 570 eV in r²SCAN and 510 eV in RPBE. Each relaxed cell was searched for lower electronic states of that symmetry. A strained one starts from the unstrained structure and magnetic order, so another form may come lower under strain. Dipoles come from the stress less the perfect supercell's, averaged over the defect's own symmetry.", "known_error": "On about 4×4×4 k-points the main method (PBEsol, or RPBE in Fe, Co and Ni) missed 63 measured volumes of solutes and vacancies in elemental metals by just over 25% of their mean size on average, with every clear sign right, which narrowly fails a mark that was set beforehand. It was worst in iron and for both vacancies that were checked, whose contractions came out about twice the measured ones. No compound was checked. The series' departures from straight lines depend on the k-mesh, and are unsure.", "definitions": "Strain and stress are positive in tension. The conventional cell's a lies along x and its b in the plane of x and y, and tensors are listed as xx, yy, zz, yz, xz and xy. The elastic dipole is minus the formation energy's slope in the strain, with the atoms' chemical potentials fixed. The relaxation volume is that energy's slope in the pressure, where 1 Å³ is 6.24 meV/GPa. It's the crystal's change of volume at a fixed number of sites. An atom's listed neighbours are only its nearest, and may leave out bonds that are over about a tenth longer. Under biaxial strain the crystal is a film on the named plane with a free face, and under uniaxial stress a bar along the named direction with free sides, both by linear elasticity.", "notes": ["In this host the slopes under biaxial strain or uniaxial stress may depend on the k-mesh. In three of eight repeats on a finer k-mesh in non-cubic metals, a single defect's slope under biaxial strain or uniaxial stress moved by 12 to 17%, while its volume held."], "host_crystal": {"space_group": "P-6m2", "a_b_c_Å": {"PBEsol": [2.924, 2.924, 2.871], "r²SCAN": [2.936, 2.936, 2.885], "RPBE": [2.964, 2.964, 2.913]}, "volume_per_atom_Å3": {"PBEsol": 10.63, "r²SCAN": 10.77, "RPBE": 11.08}, "bulk_modulus_GPa": {"PBEsol": 359, "r²SCAN": 356, "RPBE": 319}, "elastic_constants_in_PBEsol_GPa": {"C11": 666, "C12": 216, "C13": 156, "C33": 852, "C44": 254, "C66": 225}}, "structure_in_PBEsol": {"point_group_within_0.04_Å": "-6m2", "in_words": "One Zn has 6 N at 2.31 Å, and lies on a site of Ta, which in the perfect crystal has 6 neighbours at a mean 2.22 Å.", "nearest_atoms_Å": ["Zn 0.00 0.00 0.00", "N 0.00 1.77 -1.49", "N 1.53 -0.88 -1.49", "N -1.53 -0.88 -1.49", "N 0.00 1.77 1.49", "N 1.53 -0.88 1.49", "N -1.53 -0.88 1.49"]}, "change_in_the_cell's_moment_μB": {"PBEsol": 0.0, "r²SCAN": 2.0, "RPBE": 0.0}, "guest's_moment_μB": {"PBEsol": 0.0, "r²SCAN": 0.1, "RPBE": 0.0}, "Bader_charges_and_volumes_in_PBEsol": "Zn +0.74 e and 10.0 Å³; the perfect host's N -1.57 e and 9.6 Å³; the perfect host's Ta +1.57 e and 11.6 Å³", "elastic_dipole_eV": {"PBEsol": [1.2, 1.2, -6.2, 0.0, 0.0, 0.0], "r²SCAN": [1.1, 1.1, -5.9, 0.0, 0.0, 0.0], "RPBE": [2.1, 2.1, -4.1, 0.0, 0.0, 0.0]}, "relaxation_volume_Å3": {"PBEsol": -0.4, "r²SCAN": -0.4, "RPBE": 0.1}, "slopes_of_the_formation_energy": {"meV_per_%_of_biaxial_strain": {"(0 0 1)": {"PBEsol": -47, "r²SCAN": -43, "RPBE": -55}}, "meV_per_%_of_strain_under_uniaxial_stress": {"[1 0 0]": {"PBEsol": -16, "r²SCAN": -15, "RPBE": -19}}}, "agreement_of_the_methods": "Each of the defect's volumes and slopes has 3 methods. Of the 2 that aren't close to zero, they agree on every sign, and their range is a median 22% of the largest size.", "series_in_PBEsol": {"hydrostatic_pressure": {"volume_change_%": [-1.5, 0.0, 1.5], "pressure_GPa": [5.57, 0.0, -5.19], "defect": {"change_in_formation_energy_meV": [-20, 0, 9], "mean_distance_from_Zn_to_its_6_nearest_N_Å": [2.295, 2.313, 2.33]}}, "biaxial_strain_on_(0 0 1)": {"strain_%": [-2.0, -1.0, 0.0, 1.0, 2.0], "stress_GPa": [-17.87, -8.59, 0.0, 7.93, 15.24], "volume_change_per_unit_strain": 1.63, "defect": {"change_in_formation_energy_meV": [32, 31, 0, -61, -149], "mean_distance_from_Zn_to_its_6_nearest_N_Å": [2.282, 2.297, 2.313, 2.33, 2.347]}}, "uniaxial_stress_along_[1 0 0]": {"strain_%": [-1.0, 0.0, 1.0], "stress_GPa": [-6.01, 0.0, 5.63], "volume_change_per_unit_strain": 0.58, "defect": {"change_in_formation_energy_meV": [19, 0, -14], "mean_distance_from_Zn_to_its_6_nearest_N_Å": [2.307, 2.313, 2.318]}}}, "run_times": ["PBEsol relaxation, in the DFT code (96 atoms): 37 s on 32 vCPUs (Intel Xeon).", "PBEsol relaxation and search for lower states of the perfect supercell, in the DFT code (96 atoms): 102 s on 32 vCPUs (AMD EPYC).", "PBEsol relaxation and search for lower states, in the DFT code (96 atoms): 497 s on 32 vCPUs (AMD EPYC 9755).", "PBEsol relaxations and searches for lower states under strain of the perfect supercell, in the DFT code, 3 runs (96 atoms): 244 to 500 s each on 32 vCPUs (AMD EPYC).", "PBEsol relaxations and searches for lower states under strain, in the DFT code, 3 runs (96 atoms): 922 to 2,828 s each on 32 vCPUs (AMD EPYC 9755, Intel Xeon).", "r²SCAN relaxation and search for lower states of the perfect supercell, in the DFT code (96 atoms): 177 s on 32 vCPUs (AMD EPYC).", "r²SCAN relaxation and search for lower states, in the DFT code (96 atoms): 1,827 s on 32 vCPUs (AMD EPYC).", "RPBE relaxation and search for lower states of the perfect supercell, in the DFT code (96 atoms): 99 s on 32 vCPUs (AMD EPYC).", "RPBE relaxation and search for lower states, in the DFT code (96 atoms): 804 s on 32 vCPUs (Intel Xeon)."]}